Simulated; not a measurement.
{"formula": "Ba4RhO", "space_group": "Cmcm", "property": "optical response and colour of a metal", "method": {"name": "r²SCAN", "program": "dft", "known_error": "In our tests on 21 metals, its reflectance near 633 nm missed the measured one by 4 percentage points in the median, but by 19 to 28 in copper, TiN and AuAl₂, and in an earlier test by 38 in VN."}, "notes": ["The spectrum is that of independent particles, without local fields or spin–orbit coupling. The free electrons' damping isn't calculated, but taken as 0.1 eV. The transitions between bands are smeared by 0.1 eV, and their lifetimes, which would smooth peaks and dips, are left out.", "A reflectance is a flat surface's at normal incidence, and the colour is that of its mirror reflection in daylight. They and ε are means over polarisations. The film is free-standing and has that mean ε, and the sunlight is AM1.5G. The sphere is far smaller than the wavelength, and a value for a range is a mean over photon energy.", "The lowest plasmon is taken as the first energy at which ε₁ rises through zero with an ε₂ under 2, or under 5 if that zero is sharp. The strongest peak of energy loss can lie far higher."], "caution": "The crystal's structure or ground state is in some doubt; see the notes after the results.", "structure": {"cell": {"a": 10.803, "b": 7.853, "c": 10.895}, "sites": [["Ba", "8f", 0, 0.2082, 0.0696], ["Ba", "8g", 0.179, 0.6117, 0.25], ["Rh", "4c", 0, 0.9278, 0.25], ["O", "4c", 0, 0.4143, 0.25]], "relaxed_in": "r²SCAN", "starting_structure": "a calculated one from the Alexandria database"}, "values": {"unscreened_plasma_energy_of_free_electrons_eV": 1.85, "least_unscreened_plasma_energy_over_polarisations_eV": 0.89, "polarisation_of_plasmon_and_onset": "along b", "lowest_plasmon_eV": 7.78, "interband_onset_eV": null, "reflectance_percent": {"450 nm": 42, "550 nm": 41, "633 nm": 37, "650 nm": 38}, "permittivity_at_633_nm": {"ε1": 2.8, "ε2": 8.9}, "interband_ε2": {"0.5 eV": 18, "0.75 eV": 21, "1 eV": 19, "1.25 eV": 11, "1.5 eV": 9.1, "2 eV": 8.9, "3 eV": 5.3, "5 eV": 3.1}, "colour_CIELAB": {"L*": 70, "a*": -3, "b*": -1, "C*": 3}, "sunlight_absorbed_by_an_opaque_piece_percent": 58, "daylight_through_a_10_nm_film_percent": 42, "width_of_hyperbolic_range_eV": 0.0, "absorption_of_a_small_sphere_in_water_um2_per_um3": {"400 to 700 nm": 29, "700 to 1350 nm": 9.9}, "mean_interband_ε2_from_800_to_2500_nm": 15}, "ground_state": {"method": "r²SCAN", "program": "dft", "energy_above_hull_meV_per_atom": 106, "magnetic_order": "none"}, "notes_on_the_results": {"notes": ["The free electrons' plasma energy is 1.85 eV (0.9 along a, 2.3 along b and 2.0 along c). The plasmon is given for light polarised along b, where the crystal conducts best. That polarisation's ε₁ first rises through zero at 1.19 eV, but with an ε₂ of 8.1 that is too damped to count as a plasmon. The lowest zero that is sharp, or has little loss, is the plasmon at 7.78 eV. By axis, the lowest plasmons are: 6.41 eV (a zero at 3.15 eV is too damped) along a, 7.78 eV (a zero at 1.19 eV is too damped) along b and 6.41 eV (a zero at 0.51 eV is too damped) along c.", "Up to 8 eV, the mean ε₂ of the transitions between bands has a local peak of 21 at 0.8 eV. For light polarised along b, the ε₂ of the transitions between bands is already over 1 at 0.3 eV, the lowest energy that is looked at, so no onset is given. A clear window, in which it stays under 1 just above the plasmon, is looked for only where the plasmon lies under 5 eV.", "At 633 nm, by axis, ε is −0.71 + 8.3i along a, 6.4 + 8.0i along b and 2.9 + 10i along c. Depending on the polarisation, it reflects 41% along a, 32% along b and 39% along c, a contrast of 9 points.", "The absorption of a small sphere of it in water has no strong, clear peak between 0.5 and 5 eV, but rises to 71 μm² per μm³ by 5 eV. The sphere's plasmon needs ε₁ near −3.5 and a small ε₂.", "From 0.3 eV, the lowest energy that is looked at, to 2.71 eV, ε₁ is negative for one polarisation and positive for another, and that is the widest of several such stretches. But to count as hyperbolic it has to be larger in size than ε₂ in both, and no such range is 0.05 eV wide. Within that stretch it comes nearest at 0.30 eV, where ε is 27 + 22i along a, −38 + 38i along b and −21 + 30i along c.", "The remaining notes are on the crystal's structure and ground state.", "Another structure of this formula, one from Alexandria in space group P2/m, lies 37 meV per atom below the crystal."]}, "run_times": {"this_property": ["r²SCAN single point with independent-particle optics (12 atoms, 144 k-points, 72-point k-mesh for the optics, 235 bands, k·p interpolation between the k-points): 6.1 min on 4 vCPUs (Intel Xeon)."]}}